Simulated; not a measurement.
{"formula": "CsK2O", "space_group": "P-1", "property": "relaxed structure and formation energy", "method": {"name": "r²SCAN+rVV10", "program": "dft", "known_error": "On layered crystals in our tests, it missed measured formation enthalpies by 0.08 eV per atom and volumes by 1.9% on average. Its competing phases and elements may have used any of our builds. Put on one zero, their energies agreed within 0.13 meV per atom in nine of ten, but about one magnetic run in fifty ended in another state."}, "notes": ["A label such as K1 counts that element's sites, in the structure's order.", "The formation energy is relative to bcc Cs, bcc K and O₂ molecules.", "r²SCAN+rVV10 can choose the wrong magnetic order, or give one to a crystal that really has none."], "caution": "Some of these results are doubtful; see the notes after them.", "structure": {"cell": {"a": 7.215, "b": 7.273, "c": 9.676, "alpha": 60.42, "beta": 54.49, "gamma": 60.23}, "sites": [["Cs", "2i", 0.2445, 0.0811, 0.2815], ["K", "2i", -0.0101, 0.3251, 0.6932], ["K", "2i", 0.3844, 0.5458, 0.6857], ["O", "2i", 0.1736, 0.6575, 0.4969]], "relaxed_in": "r²SCAN+rVV10", "before_relaxation": {"source": "a calculated one from the Open Quantum Materials Database", "space_group": "P-1", "cell": {"a": 7.169, "b": 7.235, "c": 7.823, "alpha": 79.4, "beta": 71.09, "gamma": 60.31}, "sites": [["Cs", "2i", 0.2029, 0.007, 0.2759], ["K", "2i", 0.047, 0.3803, 0.6946], ["K", "2i", 0.4343, 0.6063, 0.695], ["O", "2i", 0.1717, 0.6562, 0.5005]]}}, "values": {"formation_energy_eV_per_atom": -0.9, "cohesive_energy_eV_per_atom": 2.27, "band_gap_eV": 0.1, "gap_is_direct": false, "least_direct_gap_eV": 0.53, "density_g_per_cm3": 2.2, "volume_Å3_per_atom": 42.91, "magnetic_order": "antiferromagnetic", "kind_of_order_is_decided_in_this_method": true, "net_moment_μB_per_formula_unit": 0.0, "dimensions_of_bonding": 2, "is_polar": false, "nearest_neighbours_Å": {"K–O": 2.61, "Cs–O": 2.84}, "neighbours": {"Cs": "2 O at 2.84 and 2.85 Å (99° apart)", "K1": "2 O at 2.63 Å (103° apart)", "K2": "2 O at 2.61 and 2.62 Å (104° apart)", "O": "4 K (1 at 2.61, 1 at 2.62 and 2 at 2.63 Å) and 2 Cs at 2.84 and 2.85 Å [OK₄Cs₂ octahedron, angles 76 to 101°]"}, "shortest_distances_of_other_pairs_Å": {"K–K": 3.23, "Cs–Cs": 3.69, "Cs–K": 3.86}, "energy_above_hull_meV_per_atom": null}, "notes_on_the_results": {"notes": ["A learned potential took the first steps in at least one of the crystal's relaxations, and DFT finished the one that gave this structure. No distortion of lower symmetry was looked for, except any that an order of spins or orbitals brings, so the crystal may be unstable against one.", "The energy above the hull has no value, since the competing phases weren't searched for spins that no one atom holds, which could lower them too. Nor were the elements, so the formation energy may be too low. The crystal's state without spin lies at least 25 meV per atom above the hull, by our list of measured and predicted phases in the same method, and perhaps much more.", "The crystal's relaxation moved far from the starting structure.", "The strongest bonds, judged by their lengths, form layers, and the shortest contact between those is Cs–K at 4.80 Å.", "The spin density's absolute value adds up to 0.46 μB per formula unit, and the moments within atomic spheres, without their signs, to 0.02. Before it's relaxed, this state lies 7.4 meV per atom below the one without spin. DFT often gives a crystal a spread spin that the real one lacks, so that spin, and any gap that it opens, may not be real.", "The band gap is indirect, from a point near k = (0.6, 0.36, 0.2) to the zone-boundary point k = (0, 0, 0.5). The least direct gap lies at the zone-boundary point k = (0.5, 0.5, 0.5). Here k is in the reciprocal axes of the conventional cell."]}, "run_times": {"relaxation_and_ground_state": ["The learned potential PET-MAD, first guess at the structure, which DFT may not use (8 atoms): 17 s on 4 vCPUs (AMD EPYC).", "r²SCAN+rVV10 single point, 3 runs (8 atoms): from 6 s (100 k-points, light settings) to 14 s (100 k-points, spin-polarised, light settings) on 16 vCPUs (AMD EPYC), summing to 30 s.", "r²SCAN+rVV10 single point (8 atoms, 36 k-points, spin-polarised): 41 s on 4 vCPUs (Intel Xeon).", "r²SCAN+rVV10 relaxation, 6 runs (8 atoms): from 4 s (40 k-points, 2 steps) to 38 s (120 k-points, 12 steps) on 16 vCPUs, summing to 1.9 min.", "r²SCAN+rVV10 single point, 28 runs: from 14 s (8 atoms, 4×4×4 k-mesh, light settings) to 4.6 min (8 atoms, 280 k-points, spin-polarised) on 4 vCPUs (Intel Xeon), summing to 35 min.", "r²SCAN+rVV10 single point, 2 runs (16 atoms, 168 k-points, spin-polarised): 1.7 to 2.2 min each on 16 vCPUs (Intel Xeon).", "r²SCAN+rVV10 relaxation (8 atoms, 336 k-points, spin-polarised, 11 steps): 8.5 min on 16 vCPUs (Intel Xeon).", "r²SCAN+rVV10 single point with band energies, 2 runs (8 atoms, 336 k-points, spin-polarised): 1.9 min (bands at 89 k-points) and 3.7 min (bands at 365 k-points) on 16 vCPUs (Intel Xeon).", "r²SCAN+rVV10 single point with band energies (8 atoms, 336 k-points, bands at 15 k-points, spin-polarised): 12 min on 4 vCPUs (Intel Xeon).", "Together these used 8.6 vCPU-hours."]}}